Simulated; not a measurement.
{"formula": "FeTiO3", "space_group": "Pnma", "property": "relaxed structure and formation energy", "method": {"name": "r²SCAN+U (U = 2.5 eV on Fe and 1.4 eV on Ti)", "program": "dft", "known_error": "On oxides and halides with a U in our tests, it missed measured formation enthalpies by 0.03 eV per atom and volumes by 1% on average. Its competing phases and elements may have used one too. Put on one zero, their energies agreed within 0.13 meV per atom in nine of ten, but about one magnetic run in fifty ended in another state."}, "notes": ["The hull is built from a list of measured and predicted phases of these elements, in the same method. Most of those were relaxed by a learned potential and then loosely by DFT, which in a few left the potential's cell as it was.", "The energies of the metals with a U, and of O₂, F₂ and Cl₂, each have a shift that is fitted to measured formation enthalpies.", "A label such as O1 counts that element's sites, in the structure's order.", "The formation energy is relative to Fe's fitted energy, Ti's fitted energy and O₂'s fitted energy.", "In our tests on oxides, the gap in r²SCAN with a U missed measured ones by 0.5 eV on average, and was about as often too wide as too narrow.", "r²SCAN+U can choose the wrong magnetic order, or give one to a crystal that really has none."], "caution": "Some of these results are doubtful; see the notes after them.", "structure": {"cell": {"a": 5.224, "b": 7.477, "c": 5.193}, "sites": [["Fe", "4c", 0.0374, 0.25, 0.5108], ["Ti", "4a", 0, 0, 0], ["O", "4c", 0.4395, 0.25, 0.6056], ["O", "8d", 0.1794, 0.5573, 0.6743]], "relaxed_in": "r²SCAN+U (U = 2.5 eV on Fe and 1.4 eV on Ti)", "before_relaxation": {"source": "a calculated one from the Open Quantum Materials Database", "space_group": "Pnma", "cell": {"a": 5.341, "b": 7.368, "c": 5.053}, "sites": [["Fe", "4c", 0.0678, 0.25, 0.4762], ["Ti", "4a", 0, 0, 0], ["O", "4c", 0.4481, 0.25, 0.6271], ["O", "8d", 0.1869, 0.5638, 0.6795]]}}, "values": {"formation_energy_eV_per_atom": -2.53, "energy_above_hull_meV_per_atom": 63, "band_gap_eV": 1.48, "gap_is_direct": false, "least_direct_gap_eV": 1.53, "density_g_per_cm3": 4.97, "volume_Å3_per_atom": 10.14, "magnetic_order": "antiferromagnetic", "kind_of_order_is_decided_in_this_method": true, "net_moment_μB_per_formula_unit": 0.0, "dimensions_of_bonding": 3, "is_polar": false, "nearest_neighbours_Å": {"Ti–O": 1.95, "Fe–O": 2.06}, "neighbours": {"Fe": "8 O (4 at 2.06 to 2.16 and 4 at 2.56 to 2.71 Å) [2 more O at 3.16 to 3.24 Å]", "Ti": "6 O (2 at 1.95, 2 at 1.97 and 2 at 1.98 Å) [TiO₆ octahedron, angles 87 to 93°]", "O1": "2 Ti at 1.97 Å and 2 Fe at 2.06 and 2.16 Å", "O2": "2 Ti at 1.95 and 1.98 Å and 3 Fe (1 at 2.07, 1 at 2.56 and 1 at 2.71 Å)"}, "shortest_distances_of_other_pairs_Å": {"Fe–Ti": 3.06, "Fe–Fe": 3.6, "Ti–Ti": 3.68}, "lowest_mixture_of_other_formulas": [{"formula": "FeTi2O5", "space_group": "Cmcm", "share_of_atoms": 0.533, "formation_energy_eV_per_atom": -2.857, "structure_is_from": "the Materials Project"}, {"formula": "Fe2TiO4", "space_group": "P4_3", "share_of_atoms": 0.467, "formation_energy_eV_per_atom": -2.259, "structure_is_by_analogy": true}], "energy_above_that_mixture_meV_per_atom": 48}, "measured": ["Measured on FeTiO3 (ilmenite, R-3): density 4.7 g/cm³ (specific gravity).", "Measured on FeTiO3 (ilmenite, R-3): density 4.7 g/cm³ (from specific gravity).", "Measured on FeTiO3 (ilmenite, R-3): density 4.7 g/cm³.", "Measured on FeTiO3 (R-3): formation enthalpy -295.55 kcal/mol (298 K).", "Measured on FeTiO3 (R-3): formation enthalpy -1235.5 kJ/mol (298 K).", "Measured on FeTiO3 (ilmenite, R-3): formation enthalpy -1233.3 kJ/mol (298 K).", "Measured on TiFeO3 (R-3): volume 10.53 Å³/atom (diffraction)."], "notes_on_the_results": {"notes": ["A learned potential took the relaxation's first steps, and DFT finished it. Its relaxation looked for no distortion of lower symmetry, except any that an order of spins or orbitals brings. A separate calculation of its harmonic phonons, in the same method, gave an imaginary mode. That may mean that the crystal would distort at 0 K, but in a metal or a magnet it can also be only an error of that calculation. These values are for the structure as given.", "Through its 8 O, Fe shares faces with 2 Ti, edges with 4 Fe and 4 Ti, and corners with 6 Fe and 2 Ti. Through its 6 O, Ti shares faces with 2 Fe, edges with 4 Fe, and corners with 2 Fe and 6 Ti (Ti–O–Ti 139 to 143°).", "The crystal lies 63 meV per atom above another structure of this formula, one from the Materials Project in space group P-1. That structure has a formation energy of −2.592 eV per atom and 10.6 Å³ per atom, and is listed with 10 atoms in its primitive cell. On its own mesh of k-points, that structure's gap is 1.8 eV in r²SCAN+U (a full calculation may find another magnetic order, and a gap that differs by about 1 eV).", "Occupations of the d shells' natural orbitals, out of 1 for each spin, with U = 2.5 eV on Fe and 1.4 eV on Ti: Fe, majority 1.00 × 2, 0.99 × 3 and minority 0.97, 0.10, 0.09, 0.05, 0.04; Ti, 0.30, 0.29, 0.18, 0.16, 0.15 in both spins.", "The electrons with a U may settle in several states, and this is the lowest that a search found in this cell.", "The band gap is indirect, from a point near k = (0.5, 0, 0.2) to the zone-boundary point k = (0.5, 0, 0.5). The least direct gap lies at a point near k = (0.46, 0, 0.43). Here k is in the reciprocal axes of the conventional cell."]}, "run_times": {"relaxation_and_ground_state": ["r²SCAN+U single point, 15 runs (20 atoms): from 9 s (54 k-points, light settings) to 32 s (54 k-points, spin-polarised, light settings) on 4 vCPUs, summing to 5.0 min.", "r²SCAN+U single point, 11 runs (spin-polarised): from 13 s (40 atoms, 32 k-points, light settings) to 24 s (20 atoms, 200 k-points) on 16 vCPUs (AMD EPYC), summing to 3.5 min.", "r²SCAN+U search for the lowest filling of the orbitals, 2 runs (20 atoms, 18 k-points, spin-polarised, light settings): 22 s to 8.8 min each on 4 vCPUs (AMD EPYC).", "r²SCAN+U relaxation, 2 runs (20 atoms, spin-polarised): 15 s (54 k-points, 7 steps) and 38 s (200 k-points, 5 steps) on 16 vCPUs (AMD EPYC).", "r²SCAN+U single point with band energies, 3 runs (20 atoms, 200 k-points, spin-polarised): from 24 s (bands at 11 k-points) to 33 s (bands at 82 k-points) on 16 vCPUs (AMD EPYC), summing to 84 s.", "Together these used 2.5 vCPU-hours."]}}